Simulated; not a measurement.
{"formula": "Na2CaVO(PO4)2", "space_group": "Pnma", "property": "orbital make-up of the electronic states", "method": {"name": "r²SCAN+U (U = 1 eV on V), with Löwdin's projections of the states", "program": "our DFT code", "known_error": "In our tests on eleven compounds of Cr to Ni, VASP's U, which acts on other orbitals than our DFT code's, gave the d states 1 to 9 points more of the valence edge, in one made the lowest empty state another band's, and moved the d states' centre up by up to 0.4 eV and the anion's p down by up to 0.6 in the five where those were compared, while another choice of orbitals often changes a share by 10 to 60% of itself."}, "notes": ["Our DFT code projects the states on free atoms' orbitals, made orthogonal by Löwdin's method, and our own script averages over energy, so counts and shares are approximate.", "A shell's centre is the mean energy of the middle 80% of its filled states, over all its element's atoms, and its marks are the means around their 10% and 90% points. Its count includes its share of the bonds, so a formally empty shell has one too.", "What a shell has below the lowest energy that is counted, as in the 2s bands of N, O and F, is left out, so its count can be short.", "Energies are from the valence-band top, and states are counted down to −12 eV. A shell may have gaps between its marks, so its centre is a mean and needn't be a level. Weight in a distant band can pull a mark far out, and the centre too.", "The U lowers the filled states of the shell that it acts on and raises the empty ones, so these figures depend on its size.", "The shares of the highest filled and the lowest empty state are means over any states that are degenerate with them. Those within 0.3 eV can differ, since a flatter band nearby can outweigh that state.", "The rest of the states lies in shells that aren't named, such as most elements' outer s, or in no orbital, as between the atoms. Most metals' empty p shells aren't projected on, so their neighbours' counts and shares take in part of that weight.", "The empty d shell of Ca is projected on for the shares, and not for the counts.", "The d shell of Ca is wide enough to take in part of the neighbours' states, so its weight in the filled states can be too high.", "The remaining notes are on the crystal's structure and ground state.", "r²SCAN+U can choose the wrong magnetic order, or give one to a crystal that really has none.", "A U can give moments to a compound with one d electron that really has none, as it does the metal SrVO₃, and VO₂, whose ions really pair."], "caution": "The crystal's structure or ground state is in some doubt; see the notes after the results.", "structure": {"cell": {"a": 10.51, "b": 6.565, "c": 10.047}, "sites": [["Na", "8d", 0.2134, 0.003, 0.1343], ["Ca", "4c", 0.0603, 0.25, 0.4109], ["V", "4c", 0.0329, 0.25, 0.8068], ["P", "4c", 0.321, 0.25, 0.9181], ["P", "4c", 0.4098, 0.25, 0.3639], ["O", "4c", 0.1105, 0.25, 0.6682], ["O", "4c", 0.1746, 0.25, 0.9359], ["O", "4c", 0.2745, 0.25, 0.3056], ["O", "4c", 0.3559, 0.25, 0.7697], ["O", "4c", 0.4073, 0.25, 0.5162], ["O", "8d", 0.0122, 0.5646, 0.8088], ["O", "8d", 0.124, 0.564, 0.4883]], "relaxed_in": "r²SCAN+U (U = 1 eV on V)", "starting_structure": "a measured one from the Crystallography Open Database"}, "values": {"filled_shells": {"V 3d": {"electrons_per_atom": 3.0, "centre_eV": -3.1, "lower_mark_eV": -6.4, "upper_mark_eV": -0.1}, "P 3p": {"electrons_per_atom": 1.0, "centre_eV": -5.89, "lower_mark_eV": -6.8, "upper_mark_eV": -3.7}, "O 2p": {"electrons_per_atom": 5.1, "centre_eV": -3.6, "lower_mark_eV": -6.8, "upper_mark_eV": -1.5}}, "shares_within_0.3_eV_of_the_valence_band_top_percent": {"V 3d": 71, "O 2p": 26, "P 3p": 1, "the rest": 2}, "shares_within_0.3_eV_of_the_conduction_band_bottom_percent": {"V 3d": 71, "O 2p": 25, "Ca 3d": 1, "the rest": 3}, "shares_of_the_highest_filled_state_percent": {"V 3d": 68, "O 2p": 29, "the rest": 2}, "shares_of_the_lowest_empty_state_percent": {"V 3d": 71, "O 2p": 24, "P 3p": 1, "the rest": 4}, "other_spins_edge_below_the_valence_band_top_eV": 1.09, "other_spins_edge_above_the_conduction_band_bottom_eV": 0.77, "top_and_bottom_have_opposite_spins": false}, "ground_state": {"method": "r²SCAN+U", "program": "our DFT code", "energy_above_hull_meV_per_atom": 0, "magnetic_order": "ferromagnetic", "kind_of_order_is_decided_in_this_method": false}, "notes_on_the_results": {"notes": ["The remaining notes are on the crystal's structure and ground state.", "The magnetic order is undecided, since the lowest states are too close to rank with confidence.", "The electrons with a U may settle in several states, and this is the lowest that a search found in this cell."]}, "run_times": {"this_property": ["Our DFT code, r²SCAN+U single point with density of states, 2 runs (60 atoms, 36 k-points, 324-point k-mesh for the density of states, spin-polarised): 5.5 to 5.7 min each on 16 vCPUs (AMD EPYC).", "Of these, the runs added for the analysis of the shells (methods run: r²SCAN+U) used 91 vCPU-minutes.", "Of these, the runs added for the analysis of the band edges (methods run: r²SCAN+U) used 88 vCPU-minutes.", "A calculation may also rest on runs that weren't added for it."]}}